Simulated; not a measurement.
{"formula": "K2MnSi4O10", "space_group": "P-1", "property": "effective masses", "method": {"name": "r²SCAN+U without spin–orbit coupling or phonons, as the bare bands' conductivity masses, averaged over each edge's carriers at 300 K", "program": "The DFT code and BoltzTraP2 26.3.1"}, "notes": ["A carrier's mass is the harmonic mean over directions.", "The distance to the next band is the least at one k-point, among the states within 0.1 eV of the edge.", "A density-of-states mass is that of one band with both spins which would hold as many carriers.", "The moments are held in their order, which a real crystal may have lost at 300 K. Another order, even of nearly the same energy, can halve or double a heavy mass.", "Values are capped at 50 mₑ. A heavier mass is only rough, and the interpolation's noise can make it far too light.", "These masses can depend strongly on the U, and with the same U two codes differed by a quarter in one of our tests. Real carriers in such a crystal may hop as small polarons, which are left out.", "The remaining notes are on the crystal's structure and ground state.", "In our tests on oxides of divalent Mn or Ni, the gap in r²SCAN with a U was mostly too narrow, by up to 1.8 eV.", "r²SCAN+U can choose the wrong magnetic order, or give one to a crystal that really has none."], "caution": "Some of these results are doubtful; see the notes after them.", "values": {"electron_mass_mₑ": 0.52, "electron_masses_by_direction_mₑ": {"at 4° from [1−1−1]": 0.49, "at 24° from [110]": 0.52, "at 17° from [01−1]": 0.54}, "electron_density_of_states_mass_mₑ": 0.32, "effective_density_of_conduction_states_at_300_K_per_cm3": 4.6e+18, "conduction_bottom_at": "Γ", "distance_to_the_next_conduction_band_of_its_spin_eV": 1.73, "distance_to_the_conduction_bottom_of_the_other_spin_eV": 0.14, "hole_mass_mₑ": 29, "hole_masses_by_direction_mₑ": {"at 10° from [111]": 17, "at 19° from a": 29, "at 21° from [01−1]": "over 50"}, "hole_density_of_states_mass_mₑ": 8.0, "effective_density_of_valence_states_at_300_K_per_cm3": 5.6e+20, "valence_top_at": "Γ", "distance_to_the_next_valence_band_of_its_spin_eV": 0.04, "distance_to_the_valence_top_of_the_other_spin_eV": 1.79}, "structure": {"cell": {"a": 7.121, "b": 8.225, "c": 10.097, "alpha": 104.54, "beta": 101.35, "gamma": 113.29}, "sites": [["K", "2i", 0.1726, 0.3109, 0.499], ["K", "2i", 0.2306, 0.7331, 0.917], ["Mn", "2i", 0.2486, 0.1981, 0.0909], ["Si", "2i", 0.1132, 0.8775, 0.2393], ["Si", "2i", 0.2755, 0.6019, 0.2941], ["Si", "2i", 0.311, 0.1277, 0.7591], ["Si", "2i", 0.424, 0.8108, 0.6316], ["O", "2i", 0.0781, 0.1247, 0.6919], ["O", "2i", 0.0834, 0.9199, 0.0936], ["O", "2i", 0.1144, 0.6728, 0.2133], ["O", "2i", 0.1742, 0.3788, 0.2247], ["O", "2i", 0.2775, 0.9185, 0.6642], ["O", "2i", 0.2903, 0.659, 0.4647], ["O", "2i", 0.3409, 0.0384, 0.3685], ["O", "2i", 0.3788, 0.169, 0.9269], ["O", "2i", 0.4502, 0.7051, 0.739], ["O", "2i", 0.4816, 0.2844, 0.7115]], "relaxed_in": "r²SCAN+U (U = 1.7 eV on Mn)", "starting_structure": "a guess, made by putting other elements into another crystal's structure, and relaxing or resizing it with learned potentials"}, "ground_state": {"method": "r²SCAN+U", "program": "dft", "energy_above_hull_meV_per_atom": 0, "magnetic_order": "ferromagnetic", "kind_of_order_is_decided_in_this_method": false}, "notes_on_the_results": {"notes": ["Holes, whose edge lies at Γ: 16.7 mₑ at 10° from [111], 28.8 at 19° from a and 130 at 21° from [01−1], with a harmonic mean of 29.3. Their density-of-states mass, that of one band with both spins which would hold as many carriers as all their valleys do, is 7.97 mₑ. At the edge's own wavevector, the next band of its spin lies 0.15 eV lower. Among the states within 0.1 eV of the edge, that vertical distance falls to about 0.04 eV. The other spin's edge lies about 1.79 eV lower.", "The remaining notes are on the crystal's structure and ground state.", "The magnetic order is undecided, since the lowest states are too close to rank with confidence.", "The gap depends on the order: in r²SCAN+U and on the same k-points, another state, with opposed spins and no net moment, has a gap that is 0.16 eV wider."], "on_the_method": {"known_error": "We have no test on magnets or on bands as narrow as its holes', whose masses depend strongly on the functional and the U, and whose real carriers often hop as small polarons."}}, "run_times": {"this_property": ["r²SCAN+U single point with band energies, 5 runs (34 atoms, 96 k-points, spin-polarised): from 64 s (bands at 62 k-points) to 5.2 min (bands at 191 k-points) on 16 vCPUs (Intel Xeon), summing to 14 min.", "BoltzTraP2, band interpolation and Boltzmann transport (34 atoms, 4 bands, 474 irreducible k-points): 4 s on 4 vCPUs (Intel Xeon).", "Together these used 3.8 vCPU-hours."]}}